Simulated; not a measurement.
{"film": "amorphous In–Ga–Zn oxide (In:Ga:Zn = 1:3:6)", "defect": "an oxygen vacancy", "method": "Plane-wave PAW DFT in VASP 6.6.1, with the potentials In_d, Ga_d_GW, Zn, O and H, at 450 eV, in a periodic amorphous cell of about 72 metal atoms, made self-consistent at the one k-point (¼, ¼, ¼). Each run begins with a rough one in PBEsol, which in a charged cell gives a BRMIX warning, as it starts from neutral atoms. Every run is a single point at a structure that r²SCAN relaxed in our DFT code, in a cell that a learned potential had quenched. A defect's structure is a minimum from a search about one site. It needn't be the lowest there, nor its charge the stable one. The cell has one defect for about 100 O, and a uniform background cancels any charge. Its O are matched to the perfect film's by the least movement, which also names any vacant site, and a distance from the defect is from the nearest of that site and its H. r²SCAN and LAK are meta-GGAs, and HSE06 is a screened hybrid. A hyperfine coupling, as ESR or ENDOR sees it, is between the cell's one unpaired electron and a nucleus, with the atoms at rest, scalar relativity and no spin–orbit coupling. It has an isotropic (Fermi contact) part and a dipolar one, and its principal values include both. The core's polarisation is included for O, and left out for the metals. The nuclear g-factors are 5.586 for ¹H, −0.758 for ¹⁷O, 1.231 for ¹¹⁵In, 1.344 for ⁶⁹Ga and 0.350 for ⁶⁷Zn, from PySCF's table. An atom's spin is that within its own sphere, so the atoms' spins add up to less than one, and H's small sphere holds only about 37% of a neutral H atom's. The spread is the share of the atoms over which the spin lies, by the participation ratio of their spins' sizes. The pattern's standard deviation is that in field of all the ESR lines together, resolved splittings included, from the couplings of all the cell's In, Ga and H, taken as those isotopes, over all directions, at a g of 2 and in a much greater field. It isn't one line's width, and where one nucleus gives most of it, ESR may see separate lines. In, Ga and Zn count as bonded to O within 2.65, 2.35 and 2.5 Å, and to H within 2.45, 2.2 and 2.25, and H to O within 1.3.", "film's_making": "The film is modelled by 8 cubic, periodic and stoichiometric cells of 154 atoms, with no surface and no hydrogen of their own. A learned potential cooled each from a melt, at 10 K/ps from 1,900 to 700 K, at no pressure. r²SCAN relaxed the cells to zero pressure, though a cube keeps a shear stress of about 1 GPa, and aged them: it put a vacancy (neutral, and +2) or a proton at each O, or a hydride beside each metal atom, relaxed, undid that and relaxed again, and kept any form that was over 0.04 eV lower with no O–O or metal–metal bond. A wider search can still find lower ones. A sputtered or ALD film isn't made so, and its structure may differ.", "known_errors": "Such a form is almost never the stable one, and many sites have none. Of about 2,100, 99% lay over the mean of the two neighbouring charges in HSE06, and a neutral H atom by 1.7 to 3.2 eV. In eight small radicals in r²SCAN, each element's largest principal values were on average within 3% of those of PySCF with all electrons. In another, whose spin lies in a p orbital of O, r²SCAN's isotropic part there was 50% too large, and HSE06's 4%. At a Zn with spin in its d shell, the core's term that is left out can exceed the isotropic coupling. In six defects' cells in r²SCAN, four k-points moved the largest isotropic coupling by at most 3%, though in three the gap closed, so a larger cell, which wasn't tried, might not hold the electron so. LAK's and HSE06's values are at r²SCAN's structure, and would differ at their own. No second code has repeated a film.", "lab_check": "Against the largest principal values at ten nuclei, of interstitial Zn in ZnSe, H in CaF₂, muonium in MgO and the radicals ZnH, GaO and InO, HSE06's median miss was 5%, with eight within 30%, which passes our bars of 15% and three quarters. r²SCAN's was 5%, and LAK's 6%. But the only Ga and In among them, in GaO and InO, were 46 and 68% too small in HSE06, 30 and 44% in r²SCAN, and 10 and 12% in LAK. We found no measured coupling of a vacancy, or in a film.", "series": "Hyperfine couplings: oxygen vacancies in amorphous In–Ga–Zn oxide (In:Ga:Zn = 1:3:6)", "cell": {"name": "cell 1, site 139", "atoms_with_no_defect": "In7 Ga21 Zn42 O84", "side_Å": 12.53, "film's_density_g/cm³": 5.44}, "charge": "+1", "metals_about_the_vacant_site_in_the_perfect_film": "InGaZn", "atoms_within_4_Å_of_the_defect_or_described_below,_by_their_numbers_in_this_cell,_xyz_in_Å": "the vacant site: 0.00 0.00 0.00; Ga 9: 1.85 0.88 0.18; In 2: -1.89 0.38 0.93; O 125: -1.80 0.89 -1.39; Zn 51: -0.66 -2.41 -0.03; O 145: 0.76 -2.37 1.14; O 142: 1.84 1.21 1.99; O 121: -2.33 -1.75 0.77; O 104: -1.05 -0.34 2.81; O 87: 0.43 1.95 -2.45; O 95: 3.13 -0.34 -0.37; Zn 37: 0.11 1.23 2.95; O 81: -1.43 2.29 1.97; Ga 16: -1.13 2.70 -1.73; Zn 66: 0.40 -1.75 2.96; In 6: -0.62 0.48 -3.51; O 106: -0.14 -1.49 -3.33; O 119: 2.79 2.45 -0.34; O 132: -0.48 3.77 -0.37; O 83: -1.60 -3.40 -1.36; Zn 53: 4.66 -0.92 0.68", "about_this_form": ["A wider search in r²SCAN has since found a lower form at this site and charge."], "electrons": "one more than O²⁻, OH⁻, H⁻ and H₂ need", "spin's_spread": {"r²SCAN": 0.037, "LAK": 0.038, "HSE06": 0.031}, "atom_with_the_most_spin_in_its_sphere": {"r²SCAN": "Ga 9", "LAK": "Ga 9", "HSE06": "Ga 9"}, "nuclei,_which_are_any_H_and_the_atoms_with_the_most_spin_or_contact_density": [{"nucleus": "⁶⁹Ga of atom 9", "neighbours": "O at 1.85, 1.86 and 1.90 Å; nearest metal Zn at 3.08 Å", "from_the_defect_Å": 2.06, "in_the_perfect_film": "O at 1.83, 1.84, 1.89 and 1.92 Å; nearest metal Zn at 2.96 Å", "moved_from_there_Å": 0.34, "spin_in_s,_p_and_d": {"r²SCAN": "0.129 0.107 0.001", "LAK": "0.132 0.104 -0.001", "HSE06": "0.132 0.108 0.004"}, "isotropic_coupling_MHz": {"r²SCAN": 2525, "LAK": 2624, "HSE06": 2557}, "principal_values_MHz": {"r²SCAN": [2458, 2460, 2656], "LAK": [2554, 2555, 2764], "HSE06": [2488, 2490, 2692]}}, {"nucleus": "¹⁷O of atom 142", "neighbours_(and_how_many_O_each_metal_has)": "Ga at 1.85 Å (3 O), Ga at 1.88 Å (4 O), Zn at 1.98 Å (5 O)", "from_the_defect_Å": 2.97, "in_the_perfect_film": "Ga at 1.89 Å (4 O), Ga at 1.90 Å (4 O), Zn at 2.02 Å (5 O), Zn at 2.15 Å (4 O)", "moved_from_there_Å": 0.07, "spin_in_s,_p_and_d": {"r²SCAN": "0.008 0.055 0.000", "LAK": "0.008 0.059 0.000", "HSE06": "0.008 0.053 0.000"}, "isotropic_coupling_MHz": {"r²SCAN": -69.4, "LAK": -71.8, "HSE06": -71.8}, "principal_values_MHz": {"r²SCAN": [-58.1, -58.5, -91.4], "LAK": [-60.7, -60.8, -93.8], "HSE06": [-60.5, -61.0, -94.0]}}, {"nucleus": "¹⁷O of atom 95", "neighbours_(and_how_many_O_each_metal_has)": "Ga at 1.86 Å (3 O), Ga at 1.87 Å (4 O), Zn at 1.95 Å (5 O)", "from_the_defect_Å": 3.17, "in_the_perfect_film": "Ga at 1.84 Å (4 O), Ga at 1.87 Å (4 O), Zn at 2.01 Å (5 O)", "moved_from_there_Å": 0.16, "spin_in_s,_p_and_d": {"r²SCAN": "0.006 0.030 0.000", "LAK": "0.006 0.035 0.000", "HSE06": "0.006 0.030 0.000"}, "isotropic_coupling_MHz": {"r²SCAN": -55.6, "LAK": -57.7, "HSE06": -56.3}, "principal_values_MHz": {"r²SCAN": [-49.1, -49.4, -68.2], "LAK": [-50.9, -51.0, -71.1], "HSE06": [-49.7, -50.0, -69.1]}}, {"nucleus": "¹¹⁵In of atom 2", "neighbours": "O at 2.03, 2.18, 2.18, 2.22 and 2.38 Å; nearest metal Zn at 2.97 Å", "from_the_defect_Å": 2.14, "in_the_perfect_film": "O at 2.05, 2.13, 2.13, 2.17 and 2.19 Å; nearest metal Zn at 2.91 Å", "moved_from_there_Å": 0.26, "spin_in_s,_p_and_d": {"r²SCAN": "0.018 0.012 0.002", "LAK": "0.016 0.010 0.003", "HSE06": "0.020 0.012 0.003"}, "isotropic_coupling_MHz": {"r²SCAN": 542, "LAK": 437, "HSE06": 557}, "principal_values_MHz": {"r²SCAN": [528, 528, 570], "LAK": [424, 424, 465], "HSE06": [541, 542, 589]}}, {"nucleus": "⁶⁷Zn of atom 53", "neighbours": "O at 1.95, 1.97, 1.98, 2.16 and 2.34 Å; nearest metal Ga at 2.88 Å", "from_the_defect_Å": 4.8, "in_the_perfect_film": "O at 2.00, 2.01, 2.02, 2.07 and 2.21 Å; nearest metal Ga at 2.83 Å", "moved_from_there_Å": 0.22, "spin_in_s,_p_and_d": {"r²SCAN": "0.004 0.002 0.000", "LAK": "0.004 0.002 0.000", "HSE06": "0.004 0.002 0.000"}, "isotropic_coupling_MHz": {"r²SCAN": 18.7, "LAK": 18.2, "HSE06": 16.3}, "principal_values_MHz": {"r²SCAN": [18.2, 18.4, 19.4], "LAK": [17.6, 17.8, 19.0], "HSE06": [15.9, 16.0, 17.1]}}, {"nucleus": "¹¹⁵In of atom 6", "neighbours": "O at 2.04, 2.09, 2.11, 2.28 and 2.45 Å; nearest metal Ga at 2.90 Å", "from_the_defect_Å": 3.59, "in_the_perfect_film": "O at 2.05, 2.11, 2.12, 2.15 and 2.35 Å; nearest metal Ga at 2.90 Å", "moved_from_there_Å": 0.14, "spin_in_s,_p_and_d": {"r²SCAN": "0.002 0.000 0.000", "LAK": "0.002 0.000 0.000", "HSE06": "0.002 0.000 0.000"}, "isotropic_coupling_MHz": {"r²SCAN": 63.2, "LAK": 45.2, "HSE06": 64.9}, "principal_values_MHz": {"r²SCAN": [62.2, 62.4, 64.9], "LAK": [44.2, 44.5, 46.8], "HSE06": [63.8, 63.9, 67.0]}}], "ESR_pattern's_standard_deviation_mT": {"whole": {"r²SCAN": 115.6, "LAK": 114.3, "HSE06": 117.4}, "without_the_nucleus_that_adds_most": {"r²SCAN": 56.4, "LAK": 45.4, "HSE06": 57.9}}, "run_times": ["r²SCAN single point with spin, and hyperfine couplings, in VASP (153 atoms): 1,726 s on 16 vCPUs (AMD EPYC).", "LAK single point with spin, and hyperfine couplings, in VASP (153 atoms): 1,553 s on 16 vCPUs (Intel Xeon).", "HSE06 single point with spin, and hyperfine couplings, in VASP (153 atoms): 4,347 s on 32 vCPUs (AMD EPYC)."]}